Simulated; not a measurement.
{"formula": "Pb2O(SeO4)", "space_group": "C2/m", "property": "Seebeck coefficient against doping and temperature", "of": {"carriers": "electrons"}, "method": {"name": "Boltzmann equation at a constant relaxation time, on HSE06's bands with spin–orbit coupling, as our own script fitted them to its levels and r²SCAN's", "program": "The DFT code and BoltzTraP2 26.3.1", "known_error": "In our only tests with gaps over 1 eV in r²SCAN, on three oxides and TiCoSb, whose gaps reach 2.2 eV, it fell short of all 14 measured coefficients, typically by a third."}, "notes": ["BoltzTraP2 interpolated the bands from 284 k-points that symmetry leaves distinct, and misses further points near the edges by about 1 meV.", "Each mass is that of one parabolic band with as many electrons and the same conductivity or Seebeck coefficient.", "The values without an axis are for grains of all orientations side by side. In so low a symmetry the axes are the conductivity's principal ones, which are found anew at each doping and temperature.", "While one sign of carrier conducts, the coefficient depends on how the relaxation time changes with energy, and not on its length. The second set of values has scattering in proportion to the density of states, which in doped crystals missed measurements by more, nearly always falling short, and sometimes had the wrong sign.", "The highest power factor is sought among the dopings of 10¹⁷ to 10²¹ per cm³ that give the coefficient the carriers' own sign, and leave the Fermi level within 0.5 eV of the gap.", "Doping only moves the Fermi level in the static crystal's bands, which is crude at 10²¹ per cm³. Phonon drag and polarons are left out, and whether the crystal can be so doped or so heated isn't calculated.", "The remaining notes are on the crystal's structure and ground state.", "The gap in r²SCAN is typically 20 to 30% too narrow, by our tests."], "values": {"net_doping_per_cm3": [1e+18, 1e+19, 1e+20, 1e+21], "seebeck_coefficient_microvolt_per_K": {"300 K": [-480, -284, -108, -26], "600 K": [-563, -365, -176, -50], "900 K": [-613, -415, -223, -73]}, "seebeck_coefficient_with_scattering_by_density_of_states_microvolt_per_K": {"300 K": [-444, -250, -79, -7], "600 K": [-522, -324, -137, -14], "900 K": [-567, -369, -177, -23]}, "seebeck_coefficient_by_axis_microvolt_per_K": {"best conducting": {"300 K": [-479, -282, -107, -27], "600 K": [-562, -364, -176, -53], "900 K": [-614, -416, -224, -78]}, "second": {"300 K": [-479, -283, -107, -23], "600 K": [-562, -365, -176, -43], "900 K": [-611, -413, -221, -63]}, "third": {"300 K": [-500, -302, -116, -36], "600 K": [-574, -376, -181, -61], "900 K": [-621, -423, -228, -85]}}, "conductivity_over_relaxation_time_1e18_per_ohm_m_s": {"300 K": [0.047, 0.47, 4.7, 38], "600 K": [0.046, 0.46, 4.5, 37], "900 K": [0.044, 0.44, 4.3, 35]}, "conductivity_over_relaxation_time_by_axis_1e18_per_ohm_m_s": {"best conducting": {"300 K": [0.079, 0.78, 7.7, 63], "600 K": [0.076, 0.75, 7.4, 62], "900 K": [0.072, 0.72, 7.1, 60]}, "second": {"300 K": [0.056, 0.56, 5.5, 44], "600 K": [0.054, 0.54, 5.3, 42], "900 K": [0.051, 0.51, 5.0, 39]}, "third": {"300 K": [0.008, 0.082, 0.92, 7.7], "600 K": [0.0088, 0.089, 0.9, 7.7], "900 K": [0.0088, 0.088, 0.87, 7.5]}}, "fermi_level_above_the_conduction_band_bottom_eV": {"300 K": [-0.08, -0.02, 0.08, 0.39], "600 K": [-0.22, -0.1, 0.05, 0.38], "900 K": [-0.37, -0.19, 0.01, 0.36]}, "conductivity_mass_in_electron_masses": {"300 K": [0.59, 0.59, 0.6, 0.74], "600 K": [0.61, 0.61, 0.62, 0.76], "900 K": [0.64, 0.64, 0.65, 0.8]}, "seebeck_mass_in_electron_masses": {"300 K": [0.9, 0.89, 0.85, 0.85], "600 K": [0.85, 0.85, 0.84, 0.84], "900 K": [0.84, 0.84, 0.84, 0.84]}, "highest_power_factor_over_relaxation_time_1e10_W_per_m_K2_s": {"300 K": 5.7, "600 K": 14, "900 K": 25}, "doping_at_that_power_factor_per_cm3": {"300 K": 6e+19, "600 K": 2e+20, "900 K": 3e+20}, "seebeck_coefficient_at_that_power_factor_microvolt_per_K": {"300 K": -144, "600 K": -143, "900 K": -146}, "gap_of_these_bands_eV": 3.6}, "structure": {"cell": {"a": 14.093, "b": 5.75, "c": 7.21, "beta": 114.62}, "sites": [["Pb", "4i", 0.0186, 0, 0.2633], ["Pb", "4i", 0.3579, 0, 0.8894], ["Se", "4i", 0.3325, 0, 0.3405], ["O", "4g", 0, 0.2465, 0], ["O", "4i", 0.2091, 0, 0.3058], ["O", "4i", 0.4092, 0, 0.5871], ["O", "8j", 0.1458, 0.2686, 0.7718]], "relaxed_in": "r²SCAN", "starting_structure": "a calculated one from the Open Quantum Materials Database"}, "ground_state": {"method": "r²SCAN", "program": "dft", "energy_above_hull_meV_per_atom": 0, "magnetic_order": "none"}, "notes_on_the_results": {"notes": ["The bands are r²SCAN's, corrected by a fit to HSE06's own levels at 37 k-points. Near the edges the fit misses a point that is left out of it by about 3 meV, on average.", "The bands have a gap of 3.60 eV, against a gap of 2.89 eV in r²SCAN with spin–orbit coupling.", "Within 0.3 eV of their bottom, the conduction bands have minima at the zone-boundary point k = (1, 0, −0.5) (one valley). Here k is in the reciprocal axes of the conventional cell. Valleys with a barrier of under 15 meV between them count as one."]}, "run_times": {"this_property": ["r²SCAN+SOC single point with band energies, 5 runs (16 atoms, 48 k-points): from 17 s (bands at 7 k-points) to 40 s (bands at 90 k-points) on 16 vCPUs (AMD EPYC), summing to 2.7 min.", "Gaussian-process model of a hybrid's correction to the bands, 3 runs: 1 s each on 4 vCPUs (Intel Xeon), summing to 3 s.", "HSE06+SOC single point with band energies, 2 runs (16 atoms, 16 k-points, light settings): 2.2 min (bands at 18 k-points) and 3.0 min (bands at 12 k-points) on 16 vCPUs.", "BoltzTraP2, band interpolation and Boltzmann transport (16 atoms, 7 bands, 284 irreducible k-points): 4 s on 4 vCPUs (Intel Xeon).", "BoltzTraP2, band interpolation and search for valleys (16 atoms, 7 bands, 284 irreducible k-points): 3 s on 4 vCPUs (Intel Xeon).", "Together these used 2.1 vCPU-hours."]}}